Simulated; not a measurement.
{"formula": "Ca2ScHfAs4", "space_group": "P2/m", "property": "optical response and colour of a metal", "method": {"name": "r²SCAN", "program": "dft", "known_error": "In our tests on 21 metals, its reflectance near 633 nm missed the measured one by 4 percentage points in the median, but by 19 to 28 in copper, TiN and AuAl₂, and in an earlier test by 38 in VN."}, "notes": ["The spectrum is that of independent particles, without local fields or spin–orbit coupling. The free electrons' damping isn't calculated, but taken as 0.1 eV. The transitions between bands are smeared by 0.1 eV, and their lifetimes, which would smooth peaks and dips, are left out.", "A reflectance is a flat surface's at normal incidence, and the colour is that of its mirror reflection in daylight. They and ε are means over polarisations. The film is free-standing and has that mean ε, and the sunlight is AM1.5G. The sphere is far smaller than the wavelength, and a value for a range is a mean over photon energy.", "The lowest plasmon is taken as the first energy at which ε₁ rises through zero with an ε₂ under 2, or under 5 if that zero is sharp. The strongest peak of energy loss can lie far higher. Over 8 eV ε₁ often grazes zero, so the plasmon can be many eV wide, and another zero could have counted. Its energy hasn't been tested against measurement."], "structure": {"cell": {"a": 6.869, "b": 3.96, "c": 7.146, "beta": 108.6}, "sites": [["Ca", "1a", 0, 0, 0], ["Ca", "1e", 0.5, 0.5, 0], ["Sc", "1f", 0, 0.5, 0.5], ["Hf", "1g", 0.5, 0, 0.5], ["As", "2m", 0.2444, 0, 0.7229], ["As", "2n", 0.2621, 0.5, 0.2773]], "relaxed_in": "r²SCAN", "starting_structure": "a calculated one from the Alexandria database"}, "values": {"unscreened_plasma_energy_of_free_electrons_eV": 3.02, "least_unscreened_plasma_energy_over_polarisations_eV": 2.32, "polarisation_of_plasmon_and_onset": "in the direction in which the crystal conducts best", "lowest_plasmon_eV": 16.49, "interband_onset_eV": null, "reflectance_percent": {"450 nm": 30, "550 nm": 38, "633 nm": 38, "650 nm": 38}, "permittivity_at_633_nm": {"ε1": 4.2, "ε2": 10}, "interband_ε2": {"0.5 eV": 13, "0.75 eV": 16, "1 eV": 8.9, "1.25 eV": 10, "1.5 eV": 12, "2 eV": 10, "3 eV": 5.4, "5 eV": 10}, "colour_CIELAB": {"L*": 68, "a*": -5, "b*": 9, "C*": 11}, "sunlight_absorbed_by_an_opaque_piece_percent": 61, "daylight_through_a_10_nm_film_percent": 40, "width_of_hyperbolic_range_eV": 0.0, "absorption_of_a_small_sphere_in_water_um2_per_um3": {"400 to 700 nm": 19, "700 to 1350 nm": 8.0}, "mean_interband_ε2_from_800_to_2500_nm": 13}, "ground_state": {"method": "r²SCAN", "program": "dft", "energy_above_hull_meV_per_atom": 40, "magnetic_order": "none"}, "notes_on_the_results": {"notes": ["The free electrons' plasma energy is 3.02 eV (3.3 along a, 3.3 along b and 2.3 perpendicular to the ab plane). The plasmon is given for light polarised in the direction in which the crystal conducts best. That polarisation's ε₁ first rises through zero at 1.09 eV, but with an ε₂ of 7.5 that is too damped to count as a plasmon. The lowest zero that is sharp, or has little loss, is the plasmon at 16.49 eV.", "Up to 8 eV, the mean ε₂ of the transitions between bands has local peaks of 18 at 0.7 eV, 13 at 1.5 eV and 10 at 4.9 eV. For light polarised in the direction in which the crystal conducts best, the ε₂ of the transitions between bands is already over 1 at 0.3 eV, the lowest energy that is looked at, so no onset is given. A clear window, in which it stays under 1 just above the plasmon, is looked for only where the plasmon lies under 5 eV.", "At 633 nm, depending on the polarisation, the reflectance runs from 33 to 40%, a contrast of 7 points.", "Between 0.5 and 5 eV, a small sphere of it in water absorbs with its most prominent peak at 2.67 eV, where its cross-section for each volume is 26 μm² per μm³ and ε is 0.38 + 6.8i for the polarisation that absorbs most. By 5 eV that cross-section has risen further, to 42. The sphere's plasmon needs ε₁ near −3.5 and a small ε₂.", "From 5.37 eV to 6.28 eV, ε₁ is negative for one polarisation and positive for another, and that is the widest of several such stretches. But to count as hyperbolic it has to be larger in size than ε₂ in both, and no such range is 0.05 eV wide. Within that stretch it comes nearest at 5.56 eV, where ε is −1.4 + 8.6i along b and 0.68 + 8.3i along c."]}, "run_times": {"this_property": ["r²SCAN single point with independent-particle optics (8 atoms, 336 k-points, 168-point k-mesh for the optics, 131 bands, k·p interpolation between the k-points): 1.7 min on 4 vCPUs (AMD EPYC)."]}}